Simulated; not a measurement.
{"formula": "RhIrPd", "space_group": "Pmmn", "property": "Bader charges", "method": {"name": "r²SCAN, with Bader's analysis of the density", "program": "our DFT code", "known_error": "In our tests on over 100 crystals, our DFT code's and VASP's mean charges of an element differed by 0.01 e in the median, and by about 0.3 e at most, in perchlorates, where our DFT code's match a calculation with all the electrons."}, "notes": ["A Bader charge is not an oxidation state: in a salt it's usually smaller, and in an alloy it also counts how the atoms share the space.", "Our own script averages the atoms' charges, and gives any maximum of the density on a bond between two like atoms of a non-metal or metalloid to those atoms.", "Electrons between the atoms, as in an electride, count as an atom's unless the density has a maximum there.", "The values leave out spin–orbit coupling."], "values": {"mean_charges_e": {"Rh": 0.09, "Ir": -0.03, "Pd": -0.06}, "mean_basin_volumes_Å3": {"Rh": 13.7, "Ir": 14.7, "Pd": 14.4}}, "structure": {"origin_choice": 2, "cell": {"a": 2.718, "b": 3.84, "c": 8.191}, "sites": [["Rh", "2a", 0.25, 0.25, 0.2433], ["Ir", "2a", 0.25, 0.25, 0.9198], ["Pd", "2a", 0.25, 0.25, 0.5857]], "relaxed_in": "r²SCAN", "starting_structure": "a calculated one from the Alexandria database"}, "ground_state": {"method": "r²SCAN", "program": "our DFT code", "energy_above_hull_meV_per_atom": 52, "magnetic_order": "none"}, "run_times": {"this_property": ["Our DFT code, r²SCAN single point with Bader charges (6 atoms, 1,050 k-points): 34 s on 4 vCPUs (Intel Xeon)."]}}